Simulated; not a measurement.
{"formula": "Cs5P5Se12", "space_group": "P-4", "property": "relaxed structure and ground state", "method": {"name": "r²SCAN", "program": "ABINIT 10.8.3", "in_general": "The crystal is relaxed with density functional theory in ABINIT, a plane-wave PAW code, using r²SCAN, a meta-GGA functional, with spin. DFT starts from a learned potential's guess (PET-MAD or PET-OMat) where that lies near the starting structure, and from the starting structure too where the guess goes far. A few collinear magnetic orders are tried wherever a moment survives, and the relaxation keeps the starting symmetry unless such an order lowers it. All this is at 0 K, for perfectly ordered crystals, without zero-point energy, spin–orbit coupling, a Hubbard U or long-range dispersion forces. ABINIT's PAW files are the JTH set, which was made with PBE."}, "values": {"volume_Å3_per_atom": 34.99, "density_g_per_cm3": 3.81, "formation_energy_eV_per_atom": -0.741, "band_gap_eV": 1.8, "least_direct_gap_eV": 1.96, "magnetic_order": "none"}, "structure": {"cell": {"a": 14.197, "c": 7.638}, "sites": [["Cs", "2e", 0, 0, 0.2476], ["Cs", "4h", 0.0352, 0.3217, 0.2528], ["Cs", "4h", 0.3066, 0.3444, 0.7241], ["P", "2g", 0, 0.5, 0.7508], ["P", "4h", 0.1103, 0.7429, 0.7459], ["P", "4h", 0.1977, 0.6078, 0.7306], ["Se", "4h", 0.0345, 0.3162, 0.746], ["Se", "4h", 0.1256, 0.5214, 0.9478], ["Se", "4h", 0.1445, 0.822, 0.5115], ["Se", "4h", 0.1458, 0.8134, 0.9883], ["Se", "4h", 0.1643, 0.5386, 0.4863], ["Se", "4h", 0.3425, 0.6291, 0.7898]], "relaxed_in": "r²SCAN", "starting_structure": "a measured one from the Crystallography Open Database", "before_relaxation": {"space_group": "P-4", "cell": {"a": 13.968, "c": 7.546}, "sites": [["Cs", "2e", 0, 0, 0.2477], ["Cs", "4h", 0.0355, 0.324, 0.2544], ["Cs", "4h", 0.3124, 0.3453, 0.7288], ["P", "2g", 0, 0.5, 0.754], ["P", "4h", 0.1125, 0.7436, 0.7463], ["P", "4h", 0.1994, 0.6076, 0.7322], ["Se", "4h", 0.0355, 0.3129, 0.7479], ["Se", "4h", 0.1275, 0.5222, 0.9526], ["Se", "4h", 0.1473, 0.822, 0.5089], ["Se", "4h", 0.1492, 0.8144, 0.991], ["Se", "4h", 0.1651, 0.5356, 0.4867], ["Se", "4h", 0.3466, 0.6302, 0.7868]]}}, "measured": ["Measured at 292 K: a = 13.968 Å and c = 7.546 Å (Chung et al., Chemical Communications, 2007; COD 7102351). The relaxed volume is 4.6% larger. In the measured cell, the relaxed fractional coordinates put every atom within 0.09 Å of its measured place."], "notes_on_the_results": {"notes": ["Relaxed Cs₅P₅Se₁₂: space group P-4, 44 atoms in the primitive cell, 34.99 Å³ per atom, 3.81 g/cm³", "Neighbours: Cs1 has 8 Se at 3.74 to 3.90 Å, 2 Cs at 3.78 and 3.86 Å and 2 P at 3.97 Å [2 more Se at 4.52 Å]. Cs2 has 10 Se at 3.70 to 4.00 Å [1 more Se at 4.79 Å]. Cs3 has 9 Se at 3.74 to 4.10 Å [1 more Se at 4.68 Å]. P1 has 4 Se (2 at 2.35 and 2 at 2.66 Å, the nearest two 100° apart). P2 has 3 Se (1 at 2.16, 1 at 2.17 and 1 at 2.22 Å), 1 P at 2.29 Å and 1 Cs at 3.97 Å. P3 has 3 Se (1 at 2.13, 1 at 2.16 and 1 at 2.30 Å) and 1 P at 2.29 Å. Se1 has 2 P at 2.22 and 2.66 Å (102° apart) and 3 Cs (1 at 3.77, 1 at 3.87 and 1 at 3.89 Å). Se2 has 2 P at 2.30 and 2.35 Å (87° apart) and 3 Cs (1 at 3.89, 1 at 3.95 and 1 at 3.98 Å). Se3 and Se4 have 1 P at 2.16 to 2.17 Å and 5 Cs at 3.70 to 3.96 Å. Se5 has 1 P at 2.16 Å and 4 Cs at 3.74 to 4.00 Å. Se6 has 1 P at 2.13 Å and 3 Cs (1 at 3.82, 1 at 4.03 and 1 at 4.10 Å).", "Formation energy: −0.741 eV per atom, from bcc Cs (space group Im-3m), black P (space group Cmce; measured enthalpies usually start from red P or else from white P, which lies higher) and trigonal Se (space group P3_121).", "Magnetism: no moments survive from a start with parallel spins.", "Band gap (r²SCAN): 1.80 eV, indirect, from Γ to M. The least direct gap is 1.96 eV, at M."]}, "run_times": {"this_calculation": ["The learned potential PET-MAD, first guess at the structure, which DFT may not use (44 atoms): 14 s on 4 vCPUs (AMD EPYC).", "ABINIT, r²SCAN single point, 2 runs (44 atoms): 79 min (4 k-points, spin-polarised, light settings) and 93 min (16 k-points) on 16 vCPUs (AMD EPYC).", "The learned potential PET-OMat, finite-difference Hessian to precondition DFT's relaxation (44 atoms): 13 s on 4 vCPUs (AMD EPYC).", "ABINIT, r²SCAN relaxation (44 atoms, 4 k-points, 4 steps): 5.1 h on 16 vCPUs (AMD EPYC).", "ABINIT, r²SCAN single point with band energies (44 atoms, 8 k-points, bands at 17 k-points): 35 min on 16 vCPUs (AMD EPYC).", "Together these used 137 vCPU-hours."]}}